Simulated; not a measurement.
{"fragment": "MoCp(CO)2(NO)", "formula": "MoC7H5NO3", "covered_by": "O*, 18 in the cell, or 10.8 a nm²", "abbreviations": {"Cp": "cyclopentadienyl, C5H5"}, "face": "Mo(321)", "about": "Part of a network of reactions for the thermal atomic layer deposition of Mo on itself. The slab was cut from the crystal at rev-vdW-DF2's lattice (a = 3.149 Å), and is 8.2 Å thick, with its lowest 45% of atoms held. It has narrow (110) terraces, between close-packed steps. In rev-vdW-DF2's tests of this slab with Cl, CO and an adatom, a finer k-mesh than the energies' moved an energy of adsorption by up to 0.02 eV (0.9%), a wider cell (where the site was the same) by 0.010 eV (0.5%), and more held layers by 0.007 eV (0.4%), where the percentages are of those energies' mean size.", "method": "Plane-wave PAW DFT in our DFT code. rev-vdW-DF2 made the structures and vibrations, from starts that learned potentials proposed, and r²SCAN+rVV10, optB88-vdW and RPBE are single points on those structures. optB88-vdW is close kin to rev-vdW-DF2, so their agreement shows little. RPBE has no dispersion, so it binds large fragments too weakly, to the slab and to each other. A star marks what is adsorbed. Energies are electronic, with no zero-point energy unless they say so. PET-MAD ran with D3 dispersion. The slab is Mo99, with its lowest 45 atoms held, in a cell of 1.67 nm² by 25 Å, with a dipole correction. Its k-mesh is 2×2 shifted for structures and 2×2 shifted for energies, which are extrapolated from a Gaussian smearing of 0.2 eV. Each energy had a search for lower electronic states. rev-vdW-DF2's also tested for a magnet, and the other methods have spin only where it found one. In a bond or a structure the slab's atoms are marked (s) and the layer's (l), and z is from the slab's highest atom under the layer alone. Atoms count as bonded within 1.22 times the sum of their covalent radii plus 0.1 Å, and hollows of different stacking aren't told apart. Wavenumbers are with the slab held still, so by the reduced mass the stretch of a bond to one of its atoms is too low, by up to about half where that atom is much the lighter. The layer is held still too, so the stretch of a heavy atom's bond to one of its light atoms can be several times too low. The layer's copies are spectators, and whatever the equation names is added to them. Every structure has that same count, which stay whole on the slab but are arranged anew, and its energy is taken against the layer alone, as its own search arranged it, which needn't be the lowest way. What is added can squeeze the spectators into the rest of a small cell, which can cost more than on a wide face at this coverage. Only a metal atom that is added, bare or in a complex, may bond to spectators, and not if one of its ligands is their like. Any other bond to one counts as another species, and so as another step. Whether such a layer would form, or last at a process's temperature, isn't tested here.", "the_layer_alone_in_rev-vdW-DF2": {"copies_by_their_bonds": {"O to 3 Mo": 18}}, "known_errors": ["Against 9 binding energies of H, O and small molecules on Ru, Rh and Ir, derived from measurements, the mean absolute error was 0.33 eV (29% of the mean size) in rev-vdW-DF2, 0.49 (43%) in r²SCAN+rVV10, 0.33 (29%) in optB88-vdW and 0.29 (25%) in RPBE. In rev-vdW-DF2, all of them were too strong. RPBE's error is mostly that of NH₃ and two alkanes, which it binds too weakly or not at all. In rev-vdW-DF2, 7 differences between them of over 0.2 eV (0.61 on average) were 25% off, and 100% had the right sign. So rev-vdW-DF2 missed our pass mark (0.2 eV and 25%, with differences under 50% off and 85% right in sign). Trends between faces are barely tested. No measured case had a halogen, a precursor or a large ligand, or was on Mo or a compound.", "In all 26 whole reactions that were checked against tabulated enthalpies (of metal halides, carbonyls and RuO₄), all four methods put the way from the gaseous precursor to the film too far uphill, by a mean 1.6 to 1.9 eV a molecule (47% to 57% of the mean size). Their spread doesn't show this error, and how it's shared among the steps is unknown.", "That check is of clean faces. Among spectators only two values were checked, water's binding among O on Ru and CO's barrier to burning among O on Rh (with 0.44 of a layer, against the measured 0.5), and the mean absolute error was 0.18 eV (20% of the mean size) in rev-vdW-DF2, 0.33 (37%) in r²SCAN+rVV10, 0.18 (21%) in optB88-vdW and 0.27 (30%) in RPBE. These are too few for a pass.", "A lower arrangement may exist. A fragment that is no step's reactant has seldom had such a start.", "Of 161 random states and tops on covered faces, a search twice as long from another seed found one lower by over 0.1 eV for 29 (18%), by 1.12 eV at most, and only a higher one for 25. It found one for 1 of the 2 that had none.", "In 14 random cases with no spin in the narrower cells, VASP's r²SCAN+rVV10 gave the saddles' heights over their two ends within 0.008 eV of this program's on average (1.0% of their mean size), and 0.04 eV at worst."], "search": "The learned potential PET-MAD relaxed 56 starts, and then 64 changes to the lowest. The starts brought the free molecule down onto the layer or into a hole in it, or took its poses from the clean face, so a lower form may lie behind a barrier. Another learned potential relaxed the lowest again. DFT relaxed 4 of the proposed structures.", "reaction": "MoCp(CO)2(NO)(g) → MoCp(CO)2(NO)*", "its_energy_eV": {"covered": {"rev-vdW-DF2": -3.13, "r²SCAN+rVV10": -3.64, "optB88-vdW": -3.0, "RPBE": 0.01, "range": "3.65 eV, 149% of their mean size (0.64 eV without RPBE)", "signs": "too near zero to tell"}, "clean": {"rev-vdW-DF2": -6.31, "r²SCAN+rVV10": -7.08, "optB88-vdW": -6.07, "RPBE": -3.28}}, "rise_from_the_clean_face_eV": {"rev-vdW-DF2": 3.19, "r²SCAN+rVV10": 3.44, "optB88-vdW": 3.07, "RPBE": 3.28, "range": "0.37 eV, 11% of their mean size (0.37 eV without RPBE)", "signs": "agree"}, "entrance": "PET-MAD pressed the molecule through the layer onto the slab and lifted it off in several ways, and DFT relaxed only the highest point of the lowest one or two, with the height of its centre held and springs that keep its bonds from stretching far, which can raise it. A point whose layer then moved by over 0.8 Å is passed over, so the easiest way in may be lower. It lay 3.5 Å from the slab, and at -0.30 eV against the free molecule in rev-vdW-DF2. So no clear barrier over the gas was seen, but the potential may hide one further in.", "in_rev-vdW-DF2": {"bonded": "Mo to 5 Mo; C to 2 Mo; O to 2 Mo; C to 4 Mo; O to 3 Mo; N to 3 Mo; O to 1 Mo", "bonded_on_the_clean_face": "Mo to 5 Mo; C to 3 Mo; O to 2 Mo (×3); C to 4 Mo; N to 3 Mo", "bonds_to_the_slab_Å": {"Mo1–Mo(s)": [2.93, 3.06, 3.15, 3.28, 3.35], "C12–Mo(s)": [2.05, 2.27], "O13–Mo(s)": [2.13, 2.18], "C14–Mo(s)": [2.19, 2.27, 2.31, 2.41], "O15–Mo(s)": [2.17, 2.27, 2.35], "N16–Mo(s)": [2.08, 2.11, 2.47], "O17–Mo(s)": [2.02]}, "own_bonds_Å": {"Mo1–C2": 2.34, "Mo1–C4": 2.31, "C2–C4": 1.42, "Mo1–C6": 2.32, "C4–C6": 1.43, "Mo1–C8": 2.36, "C6–C8": 1.42, "Mo1–C10": 2.36, "C2–C10": 1.43, "C8–C10": 1.43, "Mo1–C12": 2.03, "C12–O13": 1.36, "Mo1–C14": 2.07, "C14–O15": 1.41, "Mo1–N16": 2.04, "N16–O17": 1.38}, "bader_charge_e": -2.67, "bader_charges_e": {"Mo1": 1.41, "C2": -0.11, "C4": -0.11, "C6": -0.1, "C8": -0.09, "C10": -0.13, "C12": -0.2, "O13": -1.03, "C14": -0.49, "O15": -1.05, "N16": -0.69, "O17": -0.61}, "work_function_eV": {"the_layer_alone": 5.27, "with_it": 5.12}, "wavenumbers_cm-1": "66 80 104 138 152 163 193 220 276 307 326 332 336 368 390 406 428 461 467 496 552 573 580 589 592 639 821 822 839 856 868 893 912 931 939 998 1009 1046 1056 1059 1114 1248 1354 1356 1411 1422 3133 3136 3151 3154 3165", "to_the_nearest_spectators_Å": ["C12–O(l) 2.50", "O17–O(l) 2.60", "N16–O(l) 2.70"], "structure_Å": "Mo1 0.00 0.00 1.21; C2 -0.78 -1.29 3.00; H3 -1.39 -2.17 2.84; C4 -1.26 0.04 3.14; H5 -2.30 0.36 3.04; C6 -0.13 0.90 3.35; H7 -0.17 1.98 3.45; C8 1.04 0.10 3.33; H9 2.06 0.46 3.43; C10 0.65 -1.25 3.10; H11 1.32 -2.11 3.05; C12 1.95 0.00 0.66; O13 3.05 -0.38 1.37; C14 -1.18 -1.28 0.09; O15 -2.06 -2.30 0.50; N16 -0.94 1.76 0.76; O17 -1.68 2.53 1.64; Mo(s) 0.06 -0.79 -1.74; Mo(s) -1.93 0.81 -0.84; Mo(s) 0.27 2.41 -0.80; Mo(s) 2.37 -1.88 -0.06; Mo(s) 0.07 -3.06 -0.14; Mo(s) 2.37 0.65 -1.47; Mo(s) 4.68 -0.26 0.01; Mo(s) -2.34 -2.08 -1.74; Mo(s) -2.29 -4.40 -0.03; Mo(s) -1.95 3.94 0.23; O(l) 3.61 1.67 -0.18; O(l) -0.82 4.96 1.38; O(l) -3.41 0.70 0.53"}, "doubts": ["Some of these results are doubtful; see the notes after them."], "notes_on_the_results": {"doubts": ["On PET-MAD 11 of 64 starts of MoCp(CO)2(NO)* on the clean face broke up, so it may split as it lands. Its state is only the lowest that stayed whole."]}, "run_times": ["a search for a fragment's layers with the learned potential PET-MAD (139 atoms): 3,742 s on 16 vCPUs (AMD EPYC).", "anneals by molecular dynamics, and relaxations with a learned potential, and not DFT (117 atoms): 138 s on one shared H100.", "relaxations with a learned potential, and not DFT, 2 runs (117 to 134 atoms): 1 to 2 s each on one shared H100.", "rev-vdW-DF2 relaxation of a slab in our DFT code, 8 runs (117 to 134 atoms): 170 to 4,207 s each on 16 vCPUs (AMD EPYC, Intel Xeon).", "rev-vdW-DF2 single point on a slab in our DFT code, with a search for lower electronic states, 6 runs (117 to 134 atoms): 55 to 1,312 s each on 16 vCPUs (AMD EPYC, Intel Xeon).", "a search for a fragment's poses with the learned potential PET-MAD (116 atoms): 891 s on 16 vCPUs (AMD EPYC).", "a search for a fragment's poses among spectators with the learned potential PET-MAD (134 atoms): 1,394 s on 16 vCPUs (AMD EPYC).", "r²SCAN+rVV10 single point on a slab in our DFT code, with a search for lower electronic states, 4 runs (117 to 134 atoms): 299 to 433 s each on 16 vCPUs (AMD EPYC).", "optB88-vdW single point on a slab in our DFT code, with a search for lower electronic states, 4 runs (117 to 134 atoms): 70 to 271 s each on 16 vCPUs (AMD EPYC, Intel Xeon).", "RPBE single point on a slab in our DFT code, with a search for lower electronic states, 4 runs (117 to 134 atoms): 64 to 99 s each on 16 vCPUs (AMD EPYC, Intel Xeon).", "rev-vdW-DF2 force constants of an adsorbate by finite differences in our DFT code, 3 runs (134 atoms): 1,067 to 3,277 s each on 16 vCPUs (AMD EPYC, Intel Xeon).", "rev-vdW-DF2 relaxation with a molecule's height held in our DFT code, with the learned potential PET-MAD choosing the steps, 2 runs (134 atoms): 642 to 2,350 s each on 16 vCPUs (Intel Xeon)."]}